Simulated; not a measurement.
{"formula": "Ag3NpS4", "space_group": "P2/c", "property": "Bader charges", "method": {"name": "r²SCAN, with Bader's analysis of the density", "program": "our DFT code", "known_error": "In our tests on over 100 crystals, our DFT code's and VASP's mean charges of an element differed by 0.01 e in the median, and by about 0.3 e at most, in perchlorates, where our DFT code's match a calculation with all the electrons."}, "notes": ["Sites are numbered by element in the order of the structure's list, and are given only where an element's atoms differ by 0.05 e or more.", "A Bader charge is not an oxidation state: in a salt it's usually smaller, and in an alloy it also counts how the atoms share the space.", "Our own script averages the atoms' charges, and gives any maximum of the density on a bond between two like atoms of a non-metal or metalloid to those atoms.", "Electrons between the atoms, as in an electride, count as an atom's unless the density has a maximum there.", "The values leave out spin–orbit coupling.", "The remaining notes are on the crystal's structure and ground state.", "A partly filled 5f shell has several states in r²SCAN, and a calculation can end in one that is up to 0.1 eV per atom above the lowest, with another gap and another ranking of the magnetic orders.", "The ground state's moments on neptunium are the spins alone, without the orbital moments that spin–orbit coupling brings. The real moments on neptunium, and their order, may be quite different, or they may vanish.", "r²SCAN puts the filled 5f levels of neptunium too high and the empty ones too low, which can close a gap.", "r²SCAN can give a metal moments that are too large, or that the real one lacks, and can choose the wrong order."], "caution": "The crystal's structure or ground state is in some doubt; see the notes after the results.", "values": {"mean_charges_e": {"Ag": 0.53, "Np": 2.01, "S": -0.9}, "charges_of_unlike_sites_e": {"S1": -0.84, "S2": -0.95}, "mean_basin_volumes_Å3": {"Ag": 18.0, "Np": 18.7, "S": 22.5}}, "structure": {"cell": {"a": 6.734, "b": 7.671, "c": 6.84, "beta": 113.09}, "sites": [["Ag", "2e", 0, 0.1377, 0.25], ["Ag", "2e", 0, 0.6378, 0.25], ["Ag", "2f", 0.5, 0.3684, 0.25], ["Np", "2f", 0.5, 0.8535, 0.25], ["S", "4g", 0.2474, 0.3817, 0.4886], ["S", "4g", 0.2569, 0.1092, 0.9864]], "relaxed_in": "r²SCAN", "starting_structure": "a calculated one from the Alexandria database"}, "ground_state": {"method": "r²SCAN", "program": "our DFT code", "energy_above_hull_meV_per_atom": 39, "magnetic_order": "antiferromagnetic"}, "notes_on_the_results": {"notes": ["The remaining notes are on the crystal's structure and ground state.", "In its magnetic order, a distortion shifts atoms by up to 0.02 Å, which is averaged out in the structure that is given."]}, "run_times": {"this_property": ["Our DFT code, r²SCAN single point with Bader charges, with its SCF unconverged (32 atoms, 150 k-points, spin-polarised): 24 min on 16 vCPUs (Intel Xeon).", "Our DFT code, r²SCAN single point with Bader charges (32 atoms, 150 k-points, spin-polarised): 46 min on 32 vCPUs (Intel Xeon).", "Together these used 31 vCPU-hours."]}}